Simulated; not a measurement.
{"formula": "YZrSb", "space_group": "I4/mmm", "property": "magnetic ordering temperature, exchange couplings and magnons", "method": {"name": "r²SCAN linear response, with a classical Monte Carlo", "program": "The DFT code and UppASD 6.0.2"}, "notes": ["The spins are turned slightly, with all the electrons free to relax, and the energy is mapped on E = −Σ J e·e over pairs of unit vectors, so a positive J favours parallel spins.", "The model leaves out anisotropy, which can hold a collinear order against a small gain.", "The Curie–Weiss temperature is much rougher than an ordering temperature, and can have the wrong sign where couplings compete.", "A coupling's neighbours are the number of such pairs that an atom of its first site has, on average.", "The values leave out spin–orbit coupling.", "The remaining notes are on the crystal's structure and ground state.", "A real form can lie above another if it is made at high pressure or temperature. DFT can also misrank two forms, as r²SCAN puts rutile above anatase, and hcp Co above bcc."], "caution": "Some of these results are doubtful; see the notes after them.", "values": {"curie_temperature_K": null, "mean_field_temperature_K": null, "curie_weiss_temperature_K": 36, "model_keeps_the_order": false, "magnon_bandwidth_meV": null, "mean_spins_with_what_they_induce_μB": {"Y": 0.24, "Zr": 0.12}, "chief_couplings": [{"pair": "Zr–Zr", "distance_Å": 3.01, "neighbours": 4, "J_meV": -0.1}, {"pair": "Zr–Zr", "distance_Å": 6.03, "neighbours": 4, "J_meV": -0.33}, {"pair": "Y–Zr", "distance_Å": 3.63, "neighbours": 4, "J_meV": 0.14}, {"pair": "Y–Zr", "distance_Å": 5.6, "neighbours": 8, "J_meV": 0.16}, {"pair": "Y–Y", "distance_Å": 3.87, "neighbours": 4, "J_meV": 2.87}, {"pair": "Y–Y", "distance_Å": 4.26, "neighbours": 4, "J_meV": 0.57}, {"pair": "Y–Y", "distance_Å": 7.16, "neighbours": 8, "J_meV": -0.2}, {"pair": "Y–Y", "distance_Å": 9.36, "neighbours": 4, "J_meV": -0.24}]}, "structure": {"cell": {"a": 4.261, "c": 16.619}, "sites": [["Y", "4e", 0, 0, 0.177], ["Zr", "4c", 0, 0.5, 0], ["Sb", "4e", 0, 0, 0.3676]], "relaxed_in": "r²SCAN+rVV10", "starting_structure": "a calculated one from the Materials Project"}, "ground_state": {"method": "r²SCAN+rVV10", "program": "dft", "energy_above_hull_meV_per_atom": 14, "magnetic_order": "ferromagnetic", "kind_of_order_is_decided_in_this_method": false}, "notes_on_the_results": {"notes": ["No d or f shell in it has a moment of over 0.25 μB, so the model takes the atoms with the largest moments for its spins. Such moments needn't act as rigid spins, so its temperatures may be far off.", "In this calculation it is a metal.", "All of one atom's couplings add up to: Y +11.8, Zr +1.27 meV. The model fades them out between 12 and 24 Å, and each sum is of the faded ones, though the chief couplings are given whole.", "Cooled in UppASD, the model ends in a spiral or canted state, 0.51 meV per spin below this order. That gain is 13.5% of the cooled state's energy. In that state the Y–Zr pairs at 5.60 Å that are parallel in this order have a mean cosine of +0.03, and the Zr–Zr pairs at 6.03 Å that are parallel in this order have a mean cosine of −0.28.", "In a classical Monte Carlo (UppASD) the cooled state orders at 20 K, against 49 K in mean field. Since that state isn't the collinear order that was calculated, neither of its temperatures is given as a value. Couplings from small turns may not hold so far from the calculated order, so they suggest only that turning some spins would lower it. Moments this small change their size as they turn, which the model leaves out, so the temperatures may be wrong by a factor of two or more.", "The response is on a k-mesh of 576 points, with a smearing of 0.1 eV.", "A metal's distant couplings converge slowly. In our test on 142 metals of up to 16 atoms, by the force theorem, a k-mesh 1.5 times as fine, with the couplings faded out by 36 Å, changed the mean-field temperature by a median 1%. It changed those stiffnesses and magnon speeds that we would give as values by a median 3%, and one in ten by over 14%, and it reversed the order's stability against small turns in 9 of the metals.", "The remaining notes are on the crystal's structure and ground state.", "The crystal lies 14 meV per atom above another structure of this formula, one from OQMD in space group P4/nmm.", "The magnetic order is undecided, since the lowest states are too close to rank with confidence. DFT often gives a metal weak moments that the real one lacks, so this one's may not be real."]}, "run_times": {"this_property": ["r²SCAN single point (6 atoms, 100 k-points, spin-polarised, light settings): 24 s on 4 vCPUs (Intel Xeon).", "r²SCAN single point with exchange couplings (6 atoms, 576 k-points, spin-polarised): 8.4 min on 8 vCPUs (Intel Xeon).", "UppASD, classical Heisenberg Monte Carlo temperature scan with the model's ground state (4 spins and 3,085 couplings per cell, supercells of some thousands of spins): 15 min on 4 vCPUs (AMD EPYC).", "Together these used 2.2 vCPU-hours."]}}